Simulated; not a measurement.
{"formula": "Ca6Ag2P", "space_group": "P2_1/c", "property": "electric field gradients and quadrupole couplings", "method": {"name": "r²SCAN", "program": "dft", "known_error": "In our tests on 74 crystals, 83 quadrupole couplings of various elements lay typically 10% from the measured ones, and within 25% four times in five, though small ones can be far off."}, "notes": ["The gradients are for atoms at rest. Vzz is the tensor's principal value of largest size. A coupling is the size of eQVzz/h, for the isotope's tabulated quadrupole moment Q (Stone, IAEA, INDC(NDS)-0833, 2021). A site's number counts its element's sites in the structure's order."], "caution": "Some of these results are doubtful; see the notes after them.", "structure": {"cell": {"a": 7.064, "b": 7.95, "c": 12.575, "beta": 124.46}, "sites": [["Ca", "4e", 0.0981, 0.1881, 0.4371], ["Ca", "4e", 0.267, 0.676, 0.4382], ["Ca", "4e", 0.3867, 0.037, 0.2498], ["Ag", "4e", 0.2051, 0.109, 0.7516], ["P", "2a", 0, 0, 0]], "relaxed_in": "r²SCAN", "starting_structure": "a calculated one from the Alexandria database"}, "values": {"sites": {"Ca1": {"Vzz_1e21_V_per_m2": -3.15, "asymmetry": 0.54, "Vzz_axis": "towards a neighbouring P", "isotope": "43Ca", "quadrupole_coupling_size_MHz": 3.11, "highest_NQR_line_MHz": 0.646}, "Ca2": {"Vzz_1e21_V_per_m2": -2.76, "asymmetry": 0.41, "Vzz_axis": "towards a neighbouring P", "isotope": "43Ca", "quadrupole_coupling_size_MHz": 2.72, "highest_NQR_line_MHz": 0.573}, "Ca3": {"Vzz_1e21_V_per_m2": -2.88, "asymmetry": 0.7, "Vzz_axis": "towards a neighbouring P", "isotope": "43Ca", "quadrupole_coupling_size_MHz": 2.84, "highest_NQR_line_MHz": 0.577}, "Ag": {"Vzz_1e21_V_per_m2": 5.71, "asymmetry": 0.43}, "P": {"Vzz_1e21_V_per_m2": 0.4, "asymmetry": 0.99}}}, "ground_state": {"method": "r²SCAN", "program": "dft", "energy_above_hull_meV_per_atom": 69, "magnetic_order": "none"}, "notes_on_the_results": {"notes": ["At Ag and P, a coarser mesh of k-points may change the gradient by up to a quarter, or by 0.04 × 10²¹ V/m² where it is small.", "Where the asymmetry is near 1, Vzz's sign and axis say little."]}, "run_times": {"this_property": ["r²SCAN single point with electric field gradients, 2 runs (18 atoms): 20 s (160 k-points) and 36 s (336 k-points) on 16 vCPUs (AMD EPYC)."]}}